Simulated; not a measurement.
{"material": "amorphous Al₀.₉Ga₀.₁O₁.₅ on GaN", "family": "amorphous insulators on GaN and silicon carbide", "design": {"channel": "GaN", "host": "Al", "guest": "Ga", "share": 0.1, "nitrogen": 0}, "what": "one cell of amorphous Al₀.₉Ga₀.₁O₁.₅", "formula": "Al45Ga5O75", "method": "Quenched from the melt with the learned potential PET-MAD, which also gave the vibrations, and relaxed with its cell in r²SCAN (our DFT code). The gap with vibrations is from one snapshot, so its difference from the gap at rest is noisy. A gap is at Γ. It passes over one filled level for every 20 anions, and up to as many empty ones that are spread over fewer than ten atoms. Our DFT code is version 0.2.0, and VASP is version 6.6.1, in our patched build r10. PET-MAD gives forces in two ways, as the gradient of its energy and by a quicker direct prediction, which needn't agree with it. This cell was quenched with the gradient, and the glasses in the method's own check against measurements with the direct forces. The optical permittivity is from r²SCAN in VASP.", "check_against_measurements": {"summary": "Barriers for holes were compared with 18 photoemission values from three groups, mostly of simple oxides on GaN. A change of insulator within one group's values was 0.63 eV off, against 1.03 eV for predicting no change, but among the metal oxides alone it was hardly better than predicting no change. Barriers for electrons failed the same check (1.6 eV off, no better than no change), and oxynitrides, the interface's own dipole and the other properties are unchecked.", "properties": {"barrier for holes": {"bar": "missed, with an error in a change of 0.63 eV, where 0.5 was allowed and predicting no change gives 1.03", "least_change_taken_as_resolved": "0.65 eV"}}, "failed": {"barrier for electrons": "an error in a change of 1.63 eV, against a bar of 0.50 and 1.60 for predicting no change"}}, "known_limit": "Against 12 measured cases on GaN and SiC, ten of this method's conduction edges were within about 0.8 eV, as often high as low. MgO's was about 3 eV too low, and that of an oxide of Al and Ti 1.5 eV too high. So a change in the barrier for electrons between insulators was no better than predicting none.", "caveats": ["By our own rule, a cell is partly crystallised if its cations' strongest Bragg peak is over half a perfect crystal's. Glassy ones have 0.15 to 0.4 of it, and some lie between.", "The hybrid's gaps of these glasses can miss those of real films by about 2 eV either way. Silica's is 9.9 eV against a measured 8.9 (Afanas'ev and Stesmans, 2000), and MgO's barriers on GaN are 2.3 eV for holes and 0.1 for electrons, against a measured 1.2 and 2.8 (Supardan and colleagues, 2019)."], "quench_ps": 13.8, "partly_crystallised": false, "density_g_cm3": 3.155, "optical_permittivity_zz": 2.733, "gap_ev": {"r2scan": 4.187, "hse06": 5.3, "dielectric_dependent_pbe0": 7.23, "dielectric_dependent_pbe0_with_vibrations": 6.869}, "cations": {"Al": {"anions_around": 4.422, "median_bond_angstrom": 1.795}, "Ga": {"anions_around": 4.4, "median_bond_angstrom": 1.859}}, "largest_force_left_ev_angstrom": 0.022, "structure_from_learned_potential": {"lattice_angstrom": [[11.409, 0.0, 0.0], [0.0, 11.409, 0.0], [0.0, 0.0, 11.409]], "sites_fractional": [["O", 0.5563, 0.6239, 0.0735], ["O", 0.5609, 0.3058, 0.5075], ["Ga", 0.3239, 0.5288, 0.0288], ["O", 0.8241, 0.6643, 0.1488], ["Al", 0.6734, 0.4025, 0.4584], ["O", 0.9019, 0.0666, 0.7189], ["O", 0.1301, 0.1857, 0.587], ["Al", 0.5774, 0.9818, 0.6206], ["Al", 0.7006, 0.9429, 0.9867], ["O", 0.3331, 0.8734, 0.3896], ["O", 0.9253, 0.0995, 0.4707], ["O", 0.4258, 0.7088, 0.5276], ["Al", 0.1448, 0.103, 0.2185], ["Al", 0.8533, 0.5974, 0.4451], ["O", 0.766, 0.2195, 0.8787], ["Al", 0.4064, 0.3195, 0.5113], ["O", 0.5396, 0.7449, 0.3019], ["Ga", 0.4069, 0.7606, 0.6882], ["O", 0.8475, 0.8717, 0.3396], ["Al", 0.976, 0.7975, 0.5776], ["O", 0.8399, 0.8694, 0.5717], ["O", 0.1169, 0.7734, 0.9715], ["O", 0.7541, 0.2818, 0.3765], ["Al", 0.2143, 0.8467, 0.4791], ["O", 0.7189, 0.6129, 0.9279], ["O", 0.8736, 0.4016, 0.1748], ["Al", 0.5933, 0.6035, 0.3756], ["O", 0.1815, 0.3816, 0.752], ["O", 0.5947, 0.8837, 0.4907], ["O", 0.6792, 0.9291, 0.7224], ["O", 0.6667, 0.3929, 0.973], ["Al", 0.4634, 0.6618, 0.1916], ["Al", 0.8446, 0.9139, 0.7342], ["O", 0.5843, 0.5293, 0.5181], ["O", 0.9604, 0.5742, 0.3347], ["O", 0.9657, 0.3001, 0.6482], ["Al", 0.2907, 0.9619, 0.7355], ["Al", 0.114, 0.3411, 0.6177], ["O", 0.5212, 0.089, 0.289], ["O", 0.1587, 0.0572, 0.3768], ["Al", 0.6847, 0.7111, 0.0437], ["O", 0.0658, 0.5893, 0.1194], ["Al", 0.6541, 0.7917, 0.7875], ["Ga", 0.2474, 0.2832, 0.1191], ["O", 0.394, 0.3241, 0.6899], ["O", 0.2643, 0.7935, 0.7531], ["Al", 0.0086, 0.9915, 0.3883], ["O", 0.2035, 0.566, 0.3233], ["Al", 0.5842, 0.5164, 0.9345], ["O", 0.7127, 0.8508, 0.1176], ["Al", 0.3164, 0.5965, 0.5399], ["O", 0.2325, 0.9639, 0.5886], ["Al", 0.8414, 0.6172, 0.8295], ["Al", 0.6428, 0.2331, 0.9875], ["O", 0.0085, 0.3948, 0.9822], ["O", 0.5178, 0.2293, 0.9005], ["O", 0.6896, 0.0883, 0.5192], ["O", 0.0467, 0.1707, 0.8678], ["O", 0.7991, 0.7508, 0.7654], ["O", 0.7286, 0.6854, 0.4246], ["O", 0.5334, 0.125, 0.6759], ["Al", 0.8403, 0.8132, 0.1969], ["Al", 0.0886, 0.5808, 0.4427], ["O", 0.1038, 0.4521, 0.5205], ["O", 0.1942, 0.6891, 0.5144], ["O", 0.457, 0.5536, 0.3005], ["Al", 0.4006, 0.1711, 0.3217], ["Al", 0.0905, 0.8789, 0.0867], ["O", 0.0595, 0.8691, 0.4673], ["O", 0.2101, 0.533, 0.9187], ["O", 0.9857, 0.6309, 0.8595], ["Al", 0.4694, 0.8209, 0.4199], ["Ga", 0.1073, 0.3244, 0.8843], ["O", 0.0054, 0.8401, 0.7211], ["Al", 0.335, 0.4603, 0.3163], ["Al", 0.7841, 0.132, 0.4052], ["Al", 0.8881, 0.0492, 0.152], ["O", 0.6209, 0.8222, 0.9324], ["O", 0.6525, 0.2626, 0.1512], ["O", 0.3732, 0.5626, 0.6853], ["O", 0.3352, 0.458, 0.4821], ["Ga", 0.7184, 0.3653, 0.8172], ["O", 0.131, 0.8064, 0.2154], ["O", 0.9005, 0.1632, 0.0518], ["Al", 0.1204, 0.8193, 0.8217], ["Al", 0.2269, 0.0952, 0.5084], ["O", 0.6459, 0.0735, 0.044], ["Al", 0.1797, 0.6643, 0.2046], ["Al", 0.3297, 0.4441, 0.783], ["O", 0.551, 0.6978, 0.7273], ["O", 0.7325, 0.3036, 0.6571], ["O", 0.9993, 0.0561, 0.2508], ["Al", 0.0853, 0.6114, 0.9655], ["O", 0.2351, 0.2483, 0.9639], ["O", 0.6776, 0.48, 0.3168], ["O", 0.933, 0.9025, 0.1082], ["O", 0.4265, 0.4843, 0.9144], ["O", 0.2942, 0.1563, 0.2093], ["O", 0.3565, 0.1685, 0.4792], ["O", 0.5978, 0.4749, 0.7747], ["O", 0.9656, 0.652, 0.5346], ["Al", 0.5382, 0.5559, 0.6625], ["Al", 0.4378, 0.1953, 0.7792], ["Al", 0.9674, 0.2993, 0.0938], ["O", 0.4021, 0.3224, 0.3391], ["Al", 0.6317, 0.1138, 0.1939], ["O", 0.7706, 0.0773, 0.2565], ["O", 0.306, 0.4261, 0.1541], ["O", 0.1657, 0.9639, 0.8394], ["O", 0.8344, 0.4759, 0.7653], ["O", 0.321, 0.6618, 0.1275], ["O", 0.1507, 0.0253, 0.0693], ["O", 0.4413, 0.9185, 0.683], ["Al", 0.7354, 0.3583, 0.2375], ["Al", 0.8897, 0.1215, 0.8768], ["O", 0.8108, 0.466, 0.51], ["O", 0.3165, 0.102, 0.8039], ["Al", 0.1839, 0.0962, 0.9171], ["Al", 0.9752, 0.1473, 0.6133], ["Al", 0.9277, 0.5522, 0.1851], ["Al", 0.6333, 0.2064, 0.5976], ["Al", 0.7447, 0.8392, 0.4548], ["Al", 0.8532, 0.3983, 0.6372], ["O", 0.0944, 0.2536, 0.1743], ["O", 0.8268, 0.974, 0.8997]]}, "structure_after_r2scan": {"lattice_angstrom": [[11.319, -0.067, 0.31], [-0.067, 11.441, -0.095], [0.31, -0.095, 11.237]], "sites_fractional": [["O", 0.561, 0.6164, 0.0814], ["O", 0.5569, 0.3049, 0.515], ["Ga", 0.3316, 0.531, 0.0303], ["O", 0.8282, 0.6649, 0.1508], ["Al", 0.6735, 0.4032, 0.4684], ["O", 0.9001, 0.0648, 0.7174], ["O", 0.1278, 0.1867, 0.5757], ["Al", 0.5789, 0.9873, 0.6273], ["Al", 0.6976, 0.9391, 0.9912], ["O", 0.3351, 0.8622, 0.381], ["O", 0.924, 0.0978, 0.467], ["O", 0.4261, 0.7107, 0.5266], ["Al", 0.1477, 0.1077, 0.2163], ["Al", 0.8477, 0.6075, 0.4448], ["O", 0.7656, 0.2176, 0.8698], ["Al", 0.4017, 0.3189, 0.5197], ["O", 0.5471, 0.7421, 0.301], ["Ga", 0.4075, 0.7612, 0.6894], ["O", 0.8579, 0.8758, 0.3386], ["Al", 0.9719, 0.802, 0.577], ["O", 0.8376, 0.8743, 0.5709], ["O", 0.1323, 0.7673, 0.9743], ["O", 0.7546, 0.2826, 0.376], ["Al", 0.2145, 0.8382, 0.4775], ["O", 0.7357, 0.6108, 0.9335], ["O", 0.8733, 0.4031, 0.1758], ["Al", 0.588, 0.603, 0.3829], ["O", 0.1769, 0.3878, 0.7424], ["O", 0.5945, 0.8895, 0.4906], ["O", 0.6741, 0.9285, 0.7297], ["O", 0.6732, 0.3904, 0.9673], ["Al", 0.4613, 0.6601, 0.2005], ["Al", 0.8425, 0.9164, 0.7365], ["O", 0.5757, 0.528, 0.5239], ["O", 0.9599, 0.5824, 0.3329], ["O", 0.9649, 0.2922, 0.6633], ["Al", 0.2826, 0.9562, 0.7325], ["Al", 0.112, 0.3397, 0.6121], ["O", 0.5165, 0.0885, 0.2901], ["O", 0.1604, 0.0517, 0.3686], ["Al", 0.6905, 0.7081, 0.0507], ["O", 0.0691, 0.5836, 0.1144], ["Al", 0.6523, 0.7897, 0.7912], ["Ga", 0.2519, 0.2856, 0.1076], ["O", 0.3935, 0.3252, 0.7028], ["O", 0.2554, 0.7876, 0.7425], ["Al", 0.0049, 0.9822, 0.3805], ["O", 0.1916, 0.5543, 0.3235], ["Al", 0.5954, 0.5153, 0.9357], ["O", 0.7202, 0.8508, 0.1213], ["Al", 0.3195, 0.5934, 0.5418], ["O", 0.2312, 0.9609, 0.5836], ["Al", 0.855, 0.6226, 0.8223], ["Al", 0.6393, 0.234, 0.9844], ["O", 0.0069, 0.3952, 0.9746], ["O", 0.5034, 0.2266, 0.9197], ["O", 0.6883, 0.0903, 0.523], ["O", 0.048, 0.1629, 0.8656], ["O", 0.799, 0.7505, 0.7628], ["O", 0.7236, 0.6917, 0.4266], ["O", 0.536, 0.1294, 0.6893], ["Al", 0.8492, 0.8143, 0.1935], ["Al", 0.0791, 0.5779, 0.4484], ["O", 0.0457, 0.4485, 0.5319], ["O", 0.1926, 0.6793, 0.5153], ["O", 0.4405, 0.5619, 0.32], ["Al", 0.4007, 0.1795, 0.3189], ["Al", 0.1025, 0.8772, 0.0864], ["O", 0.0616, 0.8656, 0.4629], ["O", 0.2217, 0.5275, 0.9145], ["O", 0.0042, 0.6506, 0.8487], ["Al", 0.4728, 0.8238, 0.4189], ["Ga", 0.1037, 0.3163, 0.8731], ["O", 0.0008, 0.8467, 0.7193], ["Al", 0.3256, 0.4561, 0.3191], ["Al", 0.7855, 0.1339, 0.4039], ["Al", 0.8932, 0.049, 0.1476], ["O", 0.6208, 0.8142, 0.942], ["O", 0.6517, 0.2625, 0.1511], ["O", 0.3741, 0.5609, 0.6871], ["O", 0.3007, 0.4447, 0.4975], ["Ga", 0.74, 0.3689, 0.8073], ["O", 0.1246, 0.8018, 0.218], ["O", 0.8986, 0.1648, 0.0495], ["Al", 0.1079, 0.8072, 0.8209], ["Al", 0.2251, 0.0892, 0.5014], ["O", 0.6425, 0.072, 0.0424], ["Al", 0.1736, 0.6596, 0.2079], ["Al", 0.3225, 0.4484, 0.7903], ["O", 0.5472, 0.6986, 0.7323], ["O", 0.7429, 0.3145, 0.6409], ["O", 0.9998, 0.0598, 0.2477], ["Al", 0.0947, 0.61, 0.9595], ["O", 0.2354, 0.2525, 0.9509], ["O", 0.6693, 0.4786, 0.3197], ["O", 0.9435, 0.9034, 0.1012], ["O", 0.4371, 0.4897, 0.9121], ["O", 0.2965, 0.1686, 0.2066], ["O", 0.3534, 0.1703, 0.4784], ["O", 0.6179, 0.4815, 0.7737], ["O", 0.9575, 0.6569, 0.538], ["Al", 0.5388, 0.5536, 0.674], ["Al", 0.4312, 0.1976, 0.7927], ["Al", 0.968, 0.3007, 0.0914], ["O", 0.4074, 0.3299, 0.3445], ["Al", 0.6327, 0.1141, 0.1939], ["O", 0.7694, 0.0755, 0.2545], ["O", 0.3114, 0.4257, 0.1539], ["O", 0.1573, 0.9543, 0.8429], ["O", 0.8575, 0.4823, 0.7547], ["O", 0.3219, 0.6611, 0.1336], ["O", 0.1618, 0.0253, 0.0692], ["O", 0.438, 0.9196, 0.6844], ["Al", 0.7314, 0.3585, 0.2391], ["Al", 0.8882, 0.1202, 0.875], ["O", 0.807, 0.4759, 0.5052], ["O", 0.3108, 0.0964, 0.8021], ["Al", 0.1823, 0.0907, 0.9142], ["Al", 0.971, 0.1471, 0.6091], ["Al", 0.9272, 0.5517, 0.1847], ["Al", 0.6352, 0.2125, 0.6038], ["Al", 0.7449, 0.8449, 0.4552], ["Al", 0.8867, 0.4125, 0.6147], ["O", 0.0949, 0.2561, 0.1671], ["O", 0.827, 0.9716, 0.9016]]}, "run_times": ["r²SCAN and HSE06 on the channel's crystal in our DFT code (4 atoms): 11 s on 16 vCPUs (Intel Xeon).", "melt and quench of the insulator on the channel with PET-MAD, 10 runs (307 atoms): 750 to 2,864 s each on 16 vCPUs (AMD EPYC, Intel Xeon).", "r²SCAN relaxation of the stack in our DFT code, 10 runs (397 atoms): 287 to 621 s each on 16 vCPUs (AMD EPYC, Intel Xeon).", "melt, quench and vibrations of the glass with PET-MAD, on its energy's gradient, 6 runs (125 atoms): 6,760 to 6,919 s each on 4 vCPUs (AMD EPYC).", "r²SCAN relaxation of the glass in our DFT code, 6 runs (125 atoms): 109 to 301 s each on 16 vCPUs (AMD EPYC).", "levels of the glass in our DFT code, once with HSE06 and twice with dielectric-dependent PBE0, 6 runs (125 atoms): 171 to 451 s each on 16 vCPUs (AMD EPYC, Intel Xeon)."]}